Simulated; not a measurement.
{"formula": "LiMg4PdAu2", "space_group": "R-3m", "property": "electric field gradients and quadrupole couplings", "method": {"name": "r²SCAN", "program": "our DFT code", "known_error": "These runs use's own PAW data, which differ from the ground state's."}, "notes": ["The gradients are for atoms at rest. Vzz is the tensor's principal value of largest size. A coupling is the size of eQVzz/h, for the isotope's tabulated quadrupole moment Q (Stone, IAEA, INDC(NDS)-0833, 2021). A site's number counts its element's sites in the structure's order.", "Spin–orbit coupling is left out, which can move the gradients at and beside Au. In our tests it moved some heavy elements' by next to nothing, and Bi's in Bi₂Se₃ by over half."], "caution": "Some of these results are doubtful; see the notes after them.", "values": {"sites": {"Li": {"Vzz_1e21_V_per_m2": 0.01}, "Mg1": {"Vzz_1e21_V_per_m2": 0.83, "asymmetry": 0.0, "isotope": "25Mg", "quadrupole_coupling_size_MHz": 3.99, "highest_NQR_line_MHz": 1.2}, "Mg2": {"Vzz_1e21_V_per_m2": -0.75, "asymmetry": 0.0, "isotope": "25Mg", "quadrupole_coupling_size_MHz": 3.59, "highest_NQR_line_MHz": 1.08}, "Pd": {"Vzz_1e21_V_per_m2": -0.14, "asymmetry": 0.0, "isotope": "105Pd", "quadrupole_coupling_size_MHz": 2.31, "highest_NQR_line_MHz": 0.694}, "Au": {"Vzz_1e21_V_per_m2": -1.26, "asymmetry": 0.0, "Vzz_axis": "along c (towards a neighbouring Mg)", "isotope": "197Au", "quadrupole_coupling_size_MHz": 16.7, "highest_NQR_line_MHz": 8.36}}}, "structure": {"cell": {"a": 4.577, "c": 22.451}, "sites": [["Li", "3a", 0, 0, 0], ["Mg", "6c", 0, 0, 0.1291], ["Mg", "6c", 0, 0, 0.3786], ["Pd", "3b", 0, 0, 0.5], ["Au", "6c", 0, 0, 0.2537]], "relaxed_in": "r²SCAN", "starting_structure": "a calculated one from the Alexandria database"}, "ground_state": {"method": "r²SCAN", "program": "our DFT code", "energy_above_hull_meV_per_atom": 0, "magnetic_order": "none"}, "notes_on_the_results": {"notes": ["At Au, a coarser mesh of k-points changes the gradient by 11%.", "By Löwdin's projections in our DFT code, Au's d orbitals hold 9.82 electrons, and dxy + dx²−y² − (dxz + dyz)/2 − dz² is 0.00, with z along the axis of Vzz. These counts move charge from anions to cations, so they compare only between sites with like neighbours, and to about 0.03 electron. A positive imbalance makes Vzz more positive, but uneven p orbitals, which aren't counted, often outweigh it.", "The gradient at Pd is what is left of large parts that cancel. In our repeats of gradients over 0.3 × 10²¹ V/m² that passed our other checks, our DFT code's and VASP's sizes differed by over a quarter at 3 of 36 sites of Pd.", "The gradient at Au is less sure than the known error says. Those of linear gold(I) were 11 to 38% too small, and those of square-planar gold(III) up to 1.9 mm/s off, most of all where the measured one is near zero.", "At Li, Mg1, Mg2 and Pd, a coarser mesh of k-points may change the gradient by up to a quarter, or by 0.04 × 10²¹ V/m² where it is small.", "At Li the asymmetry comes out as 0.00, and 7Li's coupling and highest NQR line as 0.012 and 0.006 MHz. Only Vzz is given as a value, and it shows only that the gradient is near zero, since in a metal so small a one may be mostly the k-mesh's noise."]}, "run_times": {"this_property": ["Our DFT code, r²SCAN single point with electric field gradients (8 atoms, 2,916 k-points): 43 s on 4 vCPUs (Intel Xeon).", "Our DFT code, r²SCAN single point with electric field gradients on a coarser k-mesh as a check (8 atoms, 1,372 k-points): 61 s on 4 vCPUs (Intel Xeon).", "Our DFT code, r²SCAN single point (8 atoms, 864 k-points): 21 s on 4 vCPUs (Intel Xeon).", "Together these used 8.3 vCPU-minutes."]}}